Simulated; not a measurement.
{"formula": "PbZnBP2O9", "space_group": "P-1", "property": "band gap and magnetic moments under pressure", "method": {"name": "r²SCAN, from cells of slightly less and more volume with the shape and atoms relaxed, at 0 K", "program": "dft", "known_error": "In our tests of r²SCAN on nine mostly stiff crystals without moments, the gap's dE/d ln V was on average 1.0 eV from the measured one and its dE/dP 7 meV per GPa, though a soft crystal's error per GPa can be many times that, and those tests say nothing of a magnet's slopes."}, "notes": ["The slopes leave out spin–orbit coupling, which can change them.", "The remaining notes are on the crystal's structure and ground state.", "Where the moments lie on non-metals, the gap in r²SCAN can be far narrower than a hybrid functional's.", "r²SCAN can choose the wrong magnetic order, or give one to a crystal that really has none."], "caution": "The crystal's structure or ground state is in some doubt; see the notes after the results.", "structure": {"cell": {"a": 5.245, "b": 8, "c": 8.216, "alpha": 89.66, "beta": 78.99, "gamma": 88.76}, "sites": [["Pb", "2i", 0.2451, 0.3101, 0.0861], ["Zn", "2i", 0.2204, 0.8149, 0.1962], ["B", "2i", 0.3741, 0.7403, 0.5448], ["P", "2i", 0.2717, 0.9385, 0.8156], ["P", "2i", 0.293, 0.4325, 0.7031], ["O", "2i", 0.0143, 0.0323, 0.1932], ["O", "2i", 0.0423, 0.3699, 0.8092], ["O", "2i", 0.1988, 0.8074, 0.4421], ["O", "2i", 0.2202, 0.6111, 0.6451], ["O", "2i", 0.2913, 0.7938, 0.9388], ["O", "2i", 0.3765, 0.3266, 0.5447], ["O", "2i", 0.4017, 0.0964, 0.8574], ["O", "2i", 0.4361, 0.8768, 0.6453], ["O", "2i", 0.4954, 0.5618, 0.1926]], "relaxed_in": "r²SCAN", "starting_structure": "a calculated one from the Materials Project"}, "values": {"gap_slope_with_pressure_meV_per_GPa": null, "gap_slope_with_log_volume_eV": null, "least_direct_gap_slope_with_log_volume_eV": null, "log_moment_slope_with_log_volume": null, "hydrostatic_bulk_modulus_GPa": null}, "ground_state": {"method": "r²SCAN", "program": "dft", "energy_above_hull_meV_per_atom": 90, "band_gap_eV": 1.14, "band_gap_with_spin_orbit_eV": 1.14, "magnetic_order": "ferromagnetic", "kind_of_order_is_decided_in_this_method": false}, "notes_on_the_results": {"notes": ["Under pressure the cell's shape doesn't follow smoothly, so the numbers that follow may be far off, and don't count as results. With 2% less and more volume (steps of 0.02 in ln V), and the shape and atoms relaxed, in the same magnetic order, the pressure changes by +1.16 and −0.94 GPa, which is a bulk modulus of 52.4 GPa. Each 1% of volume changes a by 0.34%, b by 0.66% and c by 0.02%, and the angles too. The r²SCAN gap changes by −2 meV when squeezed and by +35 meV when stretched. Those make no single slope. The squeezed side alone gives a dE/d ln V of 0.09 eV and the stretched side 1.73, and neither counts as a result. The least direct gap changes by +2 meV when squeezed and by +35 meV when stretched. Those make no single slope. The squeezed side alone gives a dE/d ln V of −0.08 eV and the stretched side 1.74, and neither counts as a result. The integral of the spin density's size, which is 0.08 μB per atom, changes by −0.28% when squeezed and by +0.27% when stretched, so d ln m/d ln V is 0.14. The net moment doesn't change.", "The remaining notes are on the crystal's structure and ground state.", "The magnetic order is undecided, since the lowest states are too close to rank with confidence.", "The gap depends on the order: in r²SCAN and on the same k-points, another state, with opposed spins and no net moment, has a gap that is 0.07 eV wider."]}, "run_times": {"this_property": ["r²SCAN relaxation in a fixed cell, 11 runs (28 atoms, 126 k-points, spin-polarised): from 67 s (3 steps) to 3.3 min (7 steps) on 16 vCPUs (AMD EPYC), summing to 23 min.", "r²SCAN single point with band energies, 3 runs (28 atoms, 126 k-points, spin-polarised): from 44 s (bands at 72 k-points) to 58 s (bands at 73 k-points) on 16 vCPUs (AMD EPYC), summing to 2.5 min.", "Together these used 6.9 vCPU-hours."]}}